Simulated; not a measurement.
{"formula": "La5P4S", "space_group": "I4/mmm", "property": "optical response and colour of a metal", "method": {"name": "r²SCAN+rVV10", "program": "dft", "known_error": "In our tests on 21 metals, its reflectance near 633 nm missed the measured one by 4 percentage points in the median, but by 19 to 28 in copper, TiN and AuAl₂, and in an earlier test by 38 in VN."}, "notes": ["The spectrum is that of independent particles, without local fields or spin–orbit coupling. The free electrons' damping isn't calculated, but taken as 0.1 eV. The transitions between bands are smeared by 0.1 eV, and their lifetimes, which would smooth peaks and dips, are left out.", "A reflectance is a flat surface's at normal incidence, and the colour is that of its mirror reflection in daylight. They and ε are means over polarisations. The film is free-standing and has that mean ε, and the sunlight is AM1.5G. The sphere is far smaller than the wavelength, and a value for a range is a mean over photon energy.", "r²SCAN+rVV10 misplaces the f levels of La, so the transitions from or to them are unreliable.", "The lowest plasmon is taken as the first energy at which ε₁ rises through zero with an ε₂ under 2, or under 5 if that zero is sharp. The strongest peak of energy loss can lie far higher."], "values": {"unscreened_plasma_energy_of_free_electrons_eV": 2.8, "least_unscreened_plasma_energy_over_polarisations_eV": 2.08, "polarisation_of_plasmon_and_onset": "across c", "lowest_plasmon_eV": 0.94, "interband_onset_eV": null, "width_of_clear_window_above_plasmon_eV": 0.18, "reflectance_percent": {"450 nm": 28, "550 nm": 30, "633 nm": 31, "650 nm": 31}, "permittivity_at_633_nm": {"ε1": 7.9, "ε2": 7.1}, "interband_ε2": {"0.5 eV": 5.6, "0.75 eV": 1.9, "1 eV": 0.88, "1.25 eV": 1.4, "1.5 eV": 3.6, "2 eV": 7.0, "3 eV": 6.2, "5 eV": 6.5}, "colour_CIELAB": {"L*": 62, "a*": 1, "b*": 2, "C*": 2}, "sunlight_absorbed_by_an_opaque_piece_percent": 68, "daylight_through_a_10_nm_film_percent": 50, "width_of_hyperbolic_range_eV": 0.0, "absorption_of_a_small_sphere_in_water_um2_per_um3": {"400 to 700 nm": 11, "700 to 1350 nm": 4.7}, "mean_interband_ε2_from_800_to_2500_nm": 2.1}, "structure": {"cell": {"a": 4.252, "c": 30.06}, "sites": [["La", "2a", 0, 0, 0], ["La", "4e", 0, 0, 0.2003], ["La", "4e", 0, 0, 0.3987], ["P", "4e", 0, 0, 0.0977], ["P", "4e", 0, 0, 0.3006], ["S", "2b", 0, 0, 0.5]], "relaxed_in": "r²SCAN+rVV10", "starting_structure": "a calculated one from the Alexandria database"}, "ground_state": {"method": "r²SCAN+rVV10", "program": "dft", "energy_above_hull_meV_per_atom": 14, "magnetic_order": "none"}, "notes_on_the_results": {"notes": ["The free electrons' plasma energy is 2.80 eV (3.1 across c and 2.1 along c). The plasmon is given for light polarised across c, where the crystal conducts best. With the transitions between bands, the lowest plasmon lies at 0.94 eV, where that polarisation's ε₁ rises through zero and ε₂, with the free electrons' part, is 2.0. By axis, the lowest plasmons are: 0.94 eV across c and 0.99 eV along c.", "Up to 8 eV, the mean ε₂ of the transitions between bands has local peaks of 9.6 at 4.4 eV and 9.2 at 6.7 eV. For light polarised across c, the ε₂ of the transitions between bands is already over 1 at 0.3 eV, the lowest energy that is looked at, so no onset is given. But it falls under 1 higher up. Counting only energies below 5 eV, it stays there longest from 0.53 eV, and that stretch ends at 1.12 eV. It stays under 1 from the plasmon up to 1.12 eV, which is a clear window of 0.18 eV.", "Between 0.5 and 5 eV, a small sphere of it in water absorbs with its most prominent peak at 0.84 eV, where its cross-section for each volume is 32 μm² per μm³ and ε is −2.9 + 2.3i for the polarisation that absorbs most. By 5 eV that cross-section has risen further, to 47. The sphere's plasmon needs ε₁ near −3.5 and a small ε₂.", "The remaining notes are on the crystal's structure and ground state.", "Another structure of this formula, one from Alexandria in space group Immm, lies 10 meV per atom below the crystal."]}, "run_times": {"this_property": ["r²SCAN+rVV10 single point with independent-particle optics (10 atoms, 200 k-points, 178 bands, k·p interpolation between the k-points): 1.7 min on 4 vCPUs (AMD EPYC)."]}}